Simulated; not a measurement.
{"formula": "CaMgSn", "space_group": "Pnma", "property": "Seebeck coefficient against doping and temperature", "of": {"carriers": "electrons"}, "method": {"name": "Boltzmann equation at a constant relaxation time, on HSE06's bands with spin–orbit coupling, as our own script fitted them to its levels and r²SCAN's", "program": "The DFT code and BoltzTraP2 26.3.1", "known_error": "In our tests on five undoped semimetals at 300 K, it had the wrong sign in two, and missed the measured coefficients by 8 to 79 μV/K, while it gave another, Fe₂VAl, a false gap of about 1 eV. In later tests with the DFT code on ScAs and WSi₂, whose bands overlap by over 1 eV, it had the right signs, and missed their small coefficients by up to 7 μV/K. Our only test on a doped crystal whose bands overlap by over 0.1 eV in r²SCAN was Cu₃SbSe₄, which is really a semiconductor, and there it missed measured coefficients by up to 370 μV/K. Our checks add no k-points between the lines that a note describes, so a value can occasionally be off by several times what they show, above all where many bands cross near an edge, as in a supercell."}, "notes": ["Each mass is that of one parabolic band with as many electrons and the same conductivity or Seebeck coefficient. Those are of the electrons alone, and count the undoped crystal's own among them.", "The values without an axis are for grains of all orientations side by side.", "While one sign of carrier conducts, the coefficient depends on how the relaxation time changes with energy, and not on its length. The second set of values has scattering in proportion to the density of states, which in doped crystals missed measurements by more, nearly always falling short, and sometimes had the wrong sign. Among undoped semimetals it had the measured sign in CoSi, NbP, NbAs, TaAs and ScAs, but on r²SCAN's bands not in Fe₂VAl.", "Doping only moves the Fermi level in the static crystal's bands, which is crude at 10²¹ per cm³. Phonon drag and polarons are left out, and whether the crystal can be so doped or so heated isn't calculated."], "caution": "Some of these results are doubtful; see the notes after them.", "structure": {"cell": {"a": 7.869, "b": 4.694, "c": 8.748}, "sites": [["Ca", "4c", 0.019, 0.25, 0.1837], ["Mg", "4c", 0.1435, 0.25, 0.5634], ["Sn", "4c", 0.2663, 0.25, 0.8848]], "relaxed_in": "r²SCAN", "starting_structure": "a measured one from the Crystallography Open Database"}, "values": {"net_doping_per_cm3": [1e+18, 1e+19, 1e+20, 1e+21], "seebeck_coefficient_microvolt_per_K": {"300 K": [-34, -41, -68, -45], "600 K": [-43, -50, -97, -81], "900 K": [-45, -50, -95, -106]}, "seebeck_coefficient_with_scattering_by_density_of_states_microvolt_per_K": {"300 K": [52, 48, 0, -29], "600 K": [40, 40, 25, -43], "900 K": [32, 32, 25, -44]}, "seebeck_coefficient_by_axis_microvolt_per_K": {"a": {"300 K": [37, 36, 17, -61], "600 K": [41, 39, 3, -97], "900 K": [35, 32, -2, -111]}, "b": {"300 K": [-81, -87, -99, -51], "600 K": [-101, -110, -152, -90], "900 K": [-101, -108, -152, -117]}, "c": {"300 K": [-82, -86, -86, -29], "600 K": [-80, -86, -114, -60], "900 K": [-66, -71, -106, -90]}}, "conductivity_over_relaxation_time_1e18_per_ohm_m_s": {"300 K": [6.5, 6.6, 9.5, 54], "600 K": [9.0, 9.2, 11, 53], "900 K": [13, 13, 15, 52]}, "conductivity_over_relaxation_time_by_axis_1e18_per_ohm_m_s": {"a": {"300 K": [7.7, 7.5, 6.1, 27], "600 K": [9.7, 9.5, 8.5, 28], "900 K": [12, 12, 12, 28]}, "b": {"300 K": [4.6, 4.9, 8.9, 76], "600 K": [7.5, 7.7, 11, 76], "900 K": [12, 12, 16, 74]}, "c": {"300 K": [7.1, 7.6, 14, 59], "600 K": [10, 10, 14, 57], "900 K": [14, 14, 17, 55]}}, "undoped_seebeck_coefficient_microvolt_per_K": {"300 K": -34, "600 K": -42, "900 K": -44}, "undoped_seebeck_coefficient_with_scattering_by_density_of_states_microvolt_per_K": {"300 K": 52, "600 K": 40, "900 K": 32}, "undoped_seebeck_coefficient_by_axis_microvolt_per_K": {"a": {"300 K": 37, "600 K": 42, "900 K": 35}, "b": {"300 K": -80, "600 K": -100, "900 K": -101}, "c": {"300 K": -81, "600 K": -79, "900 K": -66}}, "undoped_conductivity_over_relaxation_time_1e18_per_ohm_m_s": {"300 K": 6.4, "600 K": 9.0, "900 K": 13}, "undoped_conductivity_over_relaxation_time_by_axis_1e18_per_ohm_m_s": {"a": {"300 K": 7.7, "600 K": 9.7, "900 K": 12}, "b": {"300 K": 4.6, "600 K": 7.4, "900 K": 12}, "c": {"300 K": 7.0, "600 K": 10, "900 K": 14}}, "undoped_carriers_of_each_sign_per_cm3": {"300 K": 4e+19, "600 K": 6.4e+19, "900 K": 1e+20}, "fermi_level_above_the_conduction_band_bottom_eV": {"300 K": [0.03, 0.03, 0.08, 0.28], "600 K": [0.0, 0.01, 0.06, 0.27], "900 K": [-0.02, -0.01, 0.03, 0.26]}, "conductivity_mass_in_electron_masses": {"300 K": [0.44, 0.44, 0.45, 0.52], "600 K": [0.46, 0.46, 0.47, 0.53], "900 K": [0.49, 0.49, 0.5, 0.55]}, "seebeck_mass_in_electron_masses": {"300 K": [1.0, 1.0, 1.1, 1.5], "600 K": [1.2, 1.2, 1.2, 1.4], "900 K": [1.3, 1.3, 1.3, 1.4]}, "highest_power_factor_over_relaxation_time_1e10_W_per_m_K2_s": {"300 K": 12, "600 K": 36, "900 K": 59}, "doping_at_that_power_factor_per_cm3": {"300 K": 7e+20, "600 K": 8e+20, "900 K": 1e+21}, "seebeck_coefficient_at_that_power_factor_microvolt_per_K": {"300 K": -55, "600 K": -90, "900 K": -108}, "with_a_coefficient_of_at_least_100_microvolt_per_K": {"highest_power_factor_over_relaxation_time_1e10_W_per_m_K2_s": {"600 K": 35}, "doping_at_that_power_factor_per_cm3": {"600 K": 6e+20}, "seebeck_coefficient_at_that_power_factor_microvolt_per_K": {"600 K": -100}}, "overlap_of_these_bands_eV": 0.14}, "ground_state": {"method": "r²SCAN", "program": "dft", "energy_above_hull_meV_per_atom": 0, "magnetic_order": "none"}, "notes_on_the_results": {"notes": ["The bands are r²SCAN's, corrected by a fit to HSE06's own levels at 50 k-points. Near the edges the fit misses a point that is left out of it by about 4 meV, on average.", "The bands have an overlap of 0.14 eV, against an overlap of 0.13 eV in r²SCAN with spin–orbit coupling. A narrow gap or an overlap can change much with the method, and these results with it. HSE06 was made self-consistent on a thin k-mesh, which can widen a narrow gap by about 0.05 eV.", "Within 0.3 eV of their bottom, the conduction bands have minima at the zone-boundary point k = (0, 0.5, 0.5) (one valley, shared by 2 bands), at a point near k = (0.08, 0, 0) (2 valleys, 0.13 eV higher) and at a point near k = (0, 0.38, 0) (2 valleys, 0.20 eV higher). Here k is in the reciprocal axes of the conventional cell. Valleys with a barrier of under 15 meV between them count as one. Where two bands cross, the interpolation can make the crossing look like a valley.", "The sums count the calculated bands' states within 1.2 eV of the band edges, with BoltzTraP2's limit on the Fermi function's argument (fd._FD_XMAX) set to 60. For the second set, our script finds the mean squared velocity at each energy in bins of 0.005 meV, on up to eight randomly shifted k-meshes.", "BoltzTraP2 interpolated the bands from 2,063 k-points that symmetry leaves distinct, and misses further points near the edges by about 1 meV. The crystal's lattice planes lie up to 8.7 Å apart, so each k-point near a band edge was put on a line of 16 across the zone, at right angles to those planes. As a check, the sums were repeated with lines of half as many, and with a Fourier series that is smoother from one line to the next, and on a coarser mesh of the interpolated bands, each time with other random shifts. That changes the given tables of Seebeck coefficients and conductivities by 4% or less, with a coefficient's size taken as at least 86 μV/K and at most 500.", "If the real crystal has a gap, even HSE06 may leave it too narrow or closed, since the structure was relaxed without one, which can move the bonds that set it.", "The undoped crystal's own electrons and holes change the coefficient by 10 μV/K or more up to 10²⁰ per cm³ at 300 K, up to 10²⁰ at 600 K and up to 10²⁰ at 900 K, and the second set's often at heavier doping and lower temperature too. Those values hang on the overlap, and on giving electrons and holes the same relaxation time.", "The undoped values hang on the overlap, and the coefficient above all on the assumption that electrons and holes have the same relaxation time. At 300, 600 and 900 K the two sets disagree even in its sign, so the bands alone don't settle it.", "The highest power factor is sought among the dopings of 10¹⁷ to 10²¹ per cm³ that give the coefficient the carriers' own sign, and leave the Fermi level within 0.5 eV of the overlap. At 300 and 600 K its coefficient is under 100 μV/K in size, so the carriers' own conduction of heat would leave a poor thermoelectric.", "The remaining notes are on the crystal's structure and ground state.", "Learned potentials relaxed some other structures of this formula and put them higher, and DFT didn't calculate them, so one may still be lower.", "The ground state's bands, in r²SCAN, touch or overlap only slightly, and that functional can close a real gap."]}, "run_times": {"this_property": ["r²SCAN+SOC single point with band energies, 25 runs (12 atoms, 168 k-points): from 23 s (bands at 8 k-points) to 4.7 min (bands at 102 k-points) on 16 vCPUs, summing to 42 min.", "Gaussian-process model of a hybrid's correction to the bands, 4 runs: 2 to 3 s each on 4 vCPUs (AMD EPYC), summing to 10 s.", "HSE06+SOC single point with band energies, 4 runs (12 atoms, 18 k-points, light settings): from 7.2 min (bands at 9 k-points) to 9.5 min (bands at 12 k-points) on 32 vCPUs (AMD EPYC), summing to 34 min.", "BoltzTraP2, band interpolation and Boltzmann transport, 4 runs (12 atoms, 11 bands): from 31 s to 86 s (both of those: 2,063 irreducible k-points) on 4 vCPUs (AMD EPYC), summing to 3.7 min.", "BoltzTraP2, band interpolation and search for valleys (12 atoms, 11 bands, 541 irreducible k-points): 11 s on 4 vCPUs (AMD EPYC).", "Together these used 30 vCPU-hours."]}}